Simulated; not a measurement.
{"material": "amorphous SiO₂/largely crystalline HfO₂ with an oxide layer of 75% Ac and 25% Gd", "family": "dipole layers between amorphous silica and largely crystalline hafnia", "design": {"dopant": "Gd", "codopant": "Ac", "share": 75}, "added_cations_1e14_per_cm2": {"Ac": 5.44, "Gd": 1.81}, "method": "Learned potentials made this structure. NEP89 quenched the two films, and PET-MAD relaxed them, and then, with every mass set to 25 u, melted the middle of the stack at 5000 K, held it at 3200 K for 4.5 ps, cooled it to 1400 K in 9 ps and then to 100 K, and relaxed it. r²SCAN in VASP at 420 eV (PAW, Γ point, dipole correction) then relaxed it for up to 12 steps, towards 0.12 eV/Å. Atoms tagged 0 stayed where the potentials put them, and those tagged 2 moved as one body. A threshold shift is the vacuum step of a blank, which is the same stack with a layer of HfO₂, less this stack's. The learned potential is poor for open 4f shells, so it melted Y in place of Gd, and only the DFT relaxation tells the two apart. There Gd is trivalent, with its 4f electrons held in the core, so their levels are left out of the gap. Our DFT code has no PAW file of Eu, Gd or Yb with 4f in the core, so VASP calculated these cells. The undoped ones are our DFT code's.", "check_against_measurements": "This method missed its check: for six elements, differences between mean shifts were 0.32 V off, where 0.25 was allowed and predicting no change gives 0.44. That supports a large change's direction, and not its size. The other quantities are unchecked. No measured shift was compared for Ac. Measured with Gd alone, in other stacks: about −0.35 V from a cap of unknown dose, though +0.11 V without the gate's silicon overlayer (Caraveo-Frescas et al., Applied Physics Letters, 2012).", "limits": "There is no silicon channel, gate metal or fixed charge, and the layer was put at the interface by hand. The potentials have no explicit long-range electrostatics. PET-MAD's energies favour large dipoles more than r²SCAN's do, so it probably exaggerates differences between layers. The slab's free faces can set its gap. The melt's height is fixed by an assumed volume for each oxide, which the added thickness mostly repeats.", "note": "This is one small glass. Its step scatters from glass to glass by 0.6 to 1.2 V, depending on the layer, so only the mean of many is a prediction. A state's shares are of its weight inside VASP's PAW spheres, and another division would give other shares.", "zero_of_the_shifts": "The blank only adds HfO₂ to HfO₂, which should shift nothing, yet its vacuum step lies 0.26 ± 0.05 V from that of the stack with no layer, for an unknown cause. So the zero of these shifts is unsure by about that much, and those from the blank were mostly more negative than the measured ones.", "threshold_shift_of_all_cells_V": {"mean": -0.62, "standard_error": 0.065, "cells": 128, "mean_from_the_stack_with_no_layer": -0.355}, "r2SCAN": {"vacuum_step_hafnia_less_silica_eV": -1.708, "slab_gap_eV": 3.8, "highest_filled_state_shares": {"O": 0.9, "Si": 0.0, "Hf": 0.03, "Ac": 0.03, "Gd": 0.03}, "lowest_empty_state_shares": {"O": 0.17, "Si": 0.0, "Hf": 0.83, "Ac": 0.0, "Gd": 0.0}, "threshold_shift_V": 0.618, "largest_force_left_eV_per_angstrom": 0.413, "dopants": {"Ac": {"effective_coordination_number": 6.3, "oxygen_bond_angstrom": 2.609, "share_of_its_oxygens_on_Si": 0.53, "share_of_its_oxygens_on_Hf": 0.56}, "Gd": {"effective_coordination_number": 5.85, "oxygen_bond_angstrom": 2.323, "share_of_its_oxygens_on_Si": 0.62, "share_of_its_oxygens_on_Hf": 0.54}}, "Si_O_Si_bridges": 40, "oxygens_on_one_Si": 16, "O_O_bonds": 0}, "structure_from_the_learned_potentials": {"cell_angstrom": [10.5, 10.5, 30.0], "elements": "O O O Si O O Si Si O O O O O O Si O O Si Si O O O Si O O Si Si Si Si O O O Si Si O O O O O O O O O Si O Si O O O O O O Si Si Si O Si O Si O Si O O Si O Si Si O O O O O O O Hf Hf O O O Hf O O O Hf O Hf Hf O O O O Hf O Hf O O Hf O Hf O Hf O O Hf O Hf O O O O O O Hf O O O O Hf Hf Hf O O O O O Hf O Hf O O O Hf Hf Hf O O Hf O Hf O O O O O O Ac Ac O O Gd Gd Ac Ac O O O O Ac O O O O O Ac", "tags": "01010100010011000111100111110000001010000111001100110011100000001111001121211112211112222111111121111222212212222111221122211112121121122122112111111111111111111111", "positions_angstrom": [[1.491, 1.993, 8.965], [2.373, 4.181, 10.354], [9.067, 2.102, 5.459], [6.495, 9.214, 11.062], [9.126, 8.83, 7.617], [4.28, 4.111, 12.483], [10.117, 4.784, 8.341], [3.852, 3.66, 6.628], [1.049, 8.034, 7.684], [2.796, 7.76, 10.417], [8.272, 7.332, 5.616], [5.706, 0.946, 8.186], [7.383, 2.296, 9.797], [0.384, 10.098, 9.196], [5.2, 6.271, 7.243], [8.322, 10.027, 5.422], [3.523, 3.583, 8.188], [0.634, 0.993, 9.944], [2.782, 4.251, 11.9], [0.582, 6.94, 14.204], [9.1, 6.249, 12.122], [2.605, 4.09, 5.716], [10.39, 8.672, 8.619], [1.302, 0.651, 11.41], [10.137, 8.61, 12.442], [8.768, 3.0, 10.463], [0.476, 0.393, 15.353], [10.153, 8.235, 14.102], [1.323, 4.971, 6.09], [8.034, 4.657, 5.813], [4.728, 7.453, 6.237], [4.507, 6.543, 8.69], [7.152, 0.854, 8.937], [3.943, 8.838, 6.533], [6.992, 1.726, 15.616], [4.949, 4.838, 6.538], [9.646, 4.351, 9.87], [9.481, 3.463, 7.637], [6.614, 1.457, 5.74], [8.233, 0.871, 7.718], [0.058, 4.29, 5.351], [7.264, 10.165, 9.98], [1.919, 2.988, 12.603], [3.994, 7.937, 9.38], [1.112, 4.947, 7.718], [1.286, 8.006, 6.071], [9.774, 1.738, 10.326], [3.824, 2.037, 10.387], [4.82, 10.1, 6.106], [6.773, 6.34, 7.504], [8.454, 3.384, 11.984], [9.912, 7.807, 9.947], [9.26, 3.594, 6.02], [5.319, 1.043, 6.596], [2.829, 2.874, 9.438], [3.646, 9.259, 15.84], [1.857, 1.348, 12.791], [9.29, 6.03, 7.701], [9.034, 8.709, 5.992], [0.013, 8.662, 5.343], [8.076, 6.075, 6.62], [2.578, 8.879, 5.682], [1.52, 6.485, 5.593], [8.101, 0.973, 6.095], [1.51, 0.724, 16.576], [4.421, 7.912, 15.422], [9.209, 7.677, 11.412], [7.617, 8.1, 11.461], [3.565, 8.89, 8.112], [4.25, 2.17, 6.2], [5.236, 8.557, 10.284], [0.665, 9.374, 14.745], [6.877, 5.425, 23.951], [8.936, 9.595, 19.431], [4.165, 5.662, 24.051], [5.025, 1.794, 19.329], [5.651, 4.639, 15.104], [9.431, 0.455, 15.817], [10.094, 4.672, 18.86], [4.281, 1.76, 24.09], [8.189, 0.311, 24.093], [3.037, 1.312, 19.071], [7.443, 10.174, 17.429], [6.4, 4.548, 19.009], [7.402, 5.087, 17.406], [6.946, 7.353, 23.264], [1.383, 3.618, 22.482], [5.243, 7.375, 24.484], [10.462, 3.543, 24.07], [8.619, 8.291, 14.589], [1.508, 4.864, 16.202], [8.386, 1.62, 17.291], [3.979, 9.137, 18.936], [2.494, 8.682, 20.197], [8.331, 1.351, 21.705], [8.386, 6.967, 19.265], [9.539, 9.133, 23.886], [9.614, 3.132, 16.663], [3.708, 5.284, 20.343], [6.006, 0.403, 20.398], [9.252, 5.592, 20.417], [8.005, 8.111, 24.657], [8.292, 6.236, 22.12], [9.155, 5.162, 23.644], [5.672, 2.009, 22.657], [3.21, 10.421, 17.469], [2.695, 2.169, 23.008], [4.875, 5.45, 22.236], [0.284, 7.258, 20.521], [2.311, 5.075, 23.488], [2.96, 0.052, 24.25], [8.464, 9.066, 22.175], [6.367, 3.931, 22.502], [3.772, 2.812, 15.336], [3.26, 9.612, 21.862], [2.22, 3.912, 20.689], [10.238, 6.822, 24.13], [4.154, 8.989, 23.72], [10.078, 8.093, 18.894], [5.455, 2.915, 16.271], [4.612, 3.71, 24.565], [5.473, 0.07, 24.21], [8.0, 3.35, 23.549], [0.777, 1.322, 14.028], [5.106, 3.535, 20.522], [9.696, 0.6, 20.419], [5.347, 6.177, 19.498], [9.366, 1.854, 23.427], [4.286, 7.354, 13.875], [0.187, 0.405, 24.038], [2.814, 6.943, 21.178], [9.268, 5.078, 16.893], [6.809, 0.17, 22.584], [1.857, 6.574, 17.157], [1.024, 10.148, 20.562], [2.858, 7.403, 23.946], [1.668, 0.273, 22.517], [1.557, 8.53, 18.28], [1.274, 6.88, 22.739], [5.779, 8.824, 22.317], [0.332, 1.855, 21.854], [0.021, 5.131, 22.044], [0.816, 8.849, 22.853], [6.886, 2.47, 18.387], [4.717, 3.699, 18.034], [2.4, 8.193, 12.589], [5.202, 1.823, 12.199], [3.642, 6.692, 16.2], [10.29, 6.912, 17.209], [3.49, 4.849, 14.706], [7.308, 9.953, 15.371], [10.253, 4.559, 13.261], [1.426, 3.123, 18.206], [2.154, 5.516, 12.689], [6.093, 10.038, 12.384], [2.509, 5.674, 18.714], [9.826, 1.671, 18.836], [6.49, 8.774, 19.262], [6.024, 8.061, 15.65], [8.798, 5.285, 14.945], [3.254, 0.617, 13.044], [7.588, 4.308, 20.693], [4.847, 1.006, 17.33], [6.964, 6.34, 13.983]]}, "structure_after_r2SCAN": {"cell_angstrom": [10.5, 10.5, 30.0], "elements": "O O O Si O O Si Si O O O O O O Si O O Si Si O O O Si O O Si Si Si Si O O O Si Si O O O O O O O O O Si O Si O O O O O O Si Si Si O Si O Si O Si O O Si O Si Si O O O O O O O Hf Hf O O O Hf O O O Hf O Hf Hf O O O O Hf O Hf O O Hf O Hf O Hf O O Hf O Hf O O O O O O Hf O O O O Hf Hf Hf O O O O O Hf O Hf O O O Hf Hf Hf O O Hf O Hf O O O O O O Ac Ac O O Gd Gd Ac Ac O O O O Ac O O O O O Ac", "tags": "01010100010011000111100111110000001010000111001100110011100000001111001121211112211112222111111121111222212212222111221122211112121121122122112111111111111111111111", "positions_angstrom": [[1.491, 1.993, 8.965], [2.188, 4.242, 10.15], [9.067, 2.102, 5.459], [6.539, 9.232, 11.065], [9.126, 8.83, 7.617], [4.22, 4.483, 12.082], [10.117, 4.784, 8.341], [3.852, 3.66, 6.628], [1.049, 8.034, 7.684], [2.822, 7.804, 10.415], [8.272, 7.332, 5.616], [5.706, 0.946, 8.186], [7.385, 2.305, 9.744], [0.301, 10.12, 9.192], [5.2, 6.271, 7.243], [8.322, 10.027, 5.422], [3.523, 3.583, 8.188], [0.594, 1.019, 9.917], [2.656, 4.466, 11.656], [0.689, 7.12, 14.474], [9.113, 6.105, 11.991], [2.605, 4.09, 5.716], [10.39, 8.672, 8.619], [1.342, 0.641, 11.325], [10.276, 8.38, 12.31], [8.712, 3.035, 10.458], [0.216, 0.555, 14.934], [10.129, 8.243, 13.981], [1.323, 4.971, 6.09], [8.034, 4.657, 5.813], [4.728, 7.453, 6.237], [4.507, 6.543, 8.69], [7.152, 0.854, 8.937], [3.943, 8.838, 6.533], [6.664, 1.649, 15.011], [4.949, 4.838, 6.538], [9.594, 4.359, 9.852], [9.481, 3.463, 7.637], [6.614, 1.457, 5.74], [8.233, 0.871, 7.718], [0.058, 4.29, 5.351], [7.293, 10.17, 9.976], [2.01, 3.088, 12.421], [4.016, 7.949, 9.384], [1.112, 4.947, 7.718], [1.286, 8.006, 6.071], [9.78, 1.803, 10.406], [3.794, 2.123, 10.436], [4.82, 10.1, 6.106], [6.773, 6.34, 7.504], [8.255, 3.444, 11.946], [9.913, 7.725, 9.856], [9.26, 3.594, 6.02], [5.319, 1.043, 6.596], [2.811, 2.884, 9.427], [3.292, 9.107, 15.311], [1.879, 1.475, 12.632], [9.29, 6.03, 7.701], [9.034, 8.709, 5.992], [0.013, 8.662, 5.343], [8.076, 6.075, 6.62], [2.578, 8.879, 5.682], [1.52, 6.485, 5.593], [8.101, 0.973, 6.095], [1.213, 0.833, 16.189], [4.293, 7.814, 15.197], [9.251, 7.539, 11.32], [7.671, 8.09, 11.431], [3.565, 8.89, 8.112], [4.25, 2.17, 6.2], [5.281, 8.547, 10.299], [0.528, 9.576, 14.356], [6.392, 5.262, 23.354], [8.522, 9.329, 18.921], [3.68, 5.499, 23.454], [4.65, 1.624, 18.811], [5.615, 4.418, 14.484], [9.143, 0.581, 15.225], [9.581, 4.386, 18.413], [3.796, 1.596, 23.493], [7.704, 0.147, 23.496], [2.69, 1.114, 18.576], [7.285, 10.227, 16.879], [5.881, 4.406, 18.549], [6.747, 4.664, 16.794], [6.461, 7.189, 22.667], [0.897, 3.455, 21.884], [4.758, 7.212, 23.886], [9.977, 3.379, 23.473], [8.569, 8.276, 14.328], [1.376, 4.673, 15.59], [8.065, 1.577, 16.745], [3.592, 9.007, 18.327], [2.14, 8.614, 19.593], [7.884, 1.164, 21.117], [7.988, 6.64, 18.491], [9.054, 8.97, 23.289], [9.272, 3.187, 16.091], [3.19, 5.217, 19.722], [5.618, 0.211, 19.835], [8.781, 5.418, 19.878], [7.52, 7.947, 24.06], [7.807, 6.072, 21.522], [8.67, 4.999, 23.047], [5.187, 1.846, 22.06], [2.885, 10.364, 16.913], [2.21, 2.006, 22.411], [4.39, 5.286, 21.639], [-0.247, 7.019, 20.03], [1.825, 4.912, 22.89], [2.474, -0.112, 23.653], [7.979, 8.903, 21.578], [5.882, 3.768, 21.905], [3.806, 2.688, 14.65], [2.802, 9.501, 21.287], [1.772, 3.806, 20.13], [9.753, 6.659, 23.533], [3.669, 8.826, 23.123], [9.724, 7.89, 18.38], [5.327, 2.895, 15.851], [4.127, 3.546, 23.968], [4.988, -0.093, 23.613], [7.515, 3.186, 22.952], [0.635, 1.578, 13.726], [4.669, 3.371, 19.974], [9.238, 0.403, 19.827], [4.885, 6.062, 18.965], [8.881, 1.691, 22.83], [4.41, 7.293, 13.641], [-0.298, 0.241, 23.44], [2.332, 6.861, 20.564], [8.656, 5.024, 16.588], [6.324, 0.006, 21.987], [1.453, 6.482, 16.43], [0.569, 9.973, 19.974], [2.373, 7.239, 23.349], [1.183, 0.11, 21.92], [1.125, 8.379, 17.746], [0.789, 6.717, 22.142], [5.294, 8.66, 21.72], [-0.139, 1.689, 21.262], [-0.469, 4.939, 21.476], [0.331, 8.686, 22.256], [6.47, 2.321, 17.852], [4.243, 3.584, 17.521], [2.478, 8.569, 12.544], [5.176, 2.12, 12.398], [3.447, 6.596, 15.894], [9.949, 6.638, 16.806], [3.422, 4.869, 14.33], [7.071, 9.844, 14.774], [10.242, 4.368, 13.424], [1.064, 3.066, 17.67], [1.925, 5.592, 12.54], [6.15, 10.061, 12.401], [2.045, 5.574, 18.112], [9.438, 1.469, 18.256], [6.119, 8.633, 18.388], [5.774, 8.14, 15.749], [8.512, 5.41, 14.662], [3.186, 0.641, 13.017], [7.115, 4.142, 20.173], [4.536, 0.88, 16.818], [6.812, 6.048, 13.196]]}, "run_times": ["melt and quench of 2 cells with the learned potential PET-MAD, 64 runs (164 atoms): 2,941 to 5,178 s each on 4 vCPUs (AMD EPYC, Intel Xeon).", "r²SCAN relaxation in VASP, 128 runs (164 atoms): 1,108 to 4,688 s each on 16 vCPUs (AMD EPYC, Intel Xeon).", "HSE06 single point in VASP, 4 runs (164 atoms): 1,620 to 2,258 s each on 16 vCPUs (AMD EPYC, Intel Xeon)."]}